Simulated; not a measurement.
{"formula": "ZrW2O8", "space_group": "P-3m1", "property": "one free layer's structure and bands, and the energy to peel it off the crystal", "method": {"name": "r²SCAN+rVV10, with HSE06 for the gap that is marked so", "program": "dft", "known_error": "In our tests its exfoliation energies lay within the wide scatter of measurements for three crystals and 35% under the one measurement for a fourth, the gaps of 11 monolayers were on average a fifth narrower than tunnelling spectra give on a substrate (which itself narrows them), and the ionisation energies of three dichalcogenides were within 0.15 eV of the usual values on a substrate, so that with the narrow gaps their affinities came out 0.4 to 0.6 eV too large, while wide-gap BN's ionisation energy was 1.5 eV too small. Those tests were all without HSE06."}, "notes": ["The layer's other figures leave out spin–orbit coupling.", "The shortest contact between the crystal's layers is O–O.", "The layer was relaxed with about 14 Å of vacuum between its images, keeping its symmetry, and wasn't tested for distortions or unstable vibrations. Its cell is converged to about 0.3% by its stress, with any steps made between relaxations in fixed cells.", "The space group and the ground state are the bulk crystal's, as are the sizes of the errors in the later notes, though their warnings about the method hold for the layer too.", "The remaining notes are on the crystal's structure and ground state.", "In a wide-gap oxide of Ti, V, Nb, Ta, Mo or W, the gap in r²SCAN+rVV10 is typically 0 to 15% below the measured edge of absorption, by our tests."], "caution": "Some of these results are doubtful; see the notes after them.", "structure": {"free_layer": {"layer_group_in_its_standard_setting": "p-3m1", "cell": {"a": 5.916, "b": 5.916, "gamma": 120.0}, "columns": ["element", "x", "y", "height_Å"], "atoms": [["Zr", 0.0, 0.0, 0.0], ["W", 0.3333, 0.6667, -1.774], ["W", 0.6667, 0.3333, 1.774], ["O", 0.3333, 0.6667, -3.471], ["O", 0.1669, 0.3339, -1.182], ["O", 0.1669, 0.833, -1.182], ["O", 0.6661, 0.833, -1.182], ["O", 0.3339, 0.1669, 1.182], ["O", 0.833, 0.1669, 1.182], ["O", 0.833, 0.6661, 1.182], ["O", 0.6667, 0.3333, 3.471]], "relaxed_in": "r²SCAN+rVV10"}, "bulk_crystal": {"cell": {"a": 5.955, "c": 5.417}, "sites": [["Zr", "1a", 0, 0, 0], ["W", "2d", "1/3", "2/3", 0.3132], ["O", "2d", "1/3", "2/3", 0.631], ["O", "6i", 0.1675, 0.8325, 0.2133]], "relaxed_in": "r²SCAN+rVV10", "starting_structure": "a calculated one from the Alexandria database"}}, "values": {"exfoliation_energy_meV_per_Å2": 34.0, "exfoliation_energy_meV_per_atom": 95, "layer_band_gap_eV": 4.12, "layer_gap_is_direct": null, "layer_least_direct_gap_eV": 4.21, "layer_least_direct_gap_at": "Γ", "layer_band_gap_hse06_eV": 5.16, "layer_band_gap_with_spin_orbit_eV": 4.03, "layer_ionisation_energy_eV": 9.32, "layer_electron_affinity_eV": 5.19, "layer_magnetic_order": "none", "layer_thickness_between_outermost_nuclei_Å": 6.94, "layer_strain_when_freed_percent": -0.7, "layer_spacing_in_the_crystal_Å": 5.42, "shortest_contact_between_layers_Å": 3.09}, "ground_state": {"method": "r²SCAN+rVV10", "program": "dft", "energy_above_hull_meV_per_atom": 82, "magnetic_order": "none"}, "notes_on_the_results": {"notes": ["The layer's gap comes out indirect, with its valence top at M and its conduction bottom at Γ, but by under 0.1 eV, too little for the method to settle.", "In HSE06, by the DFT code, at the same positions and without spin–orbit coupling, the layer's gap is 5.16 eV, direct or nearly so. The crystal's gap in HSE06 is 5.04 eV.", "In the DFT code's r²SCAN+rVV10, the layer's gap is 4.03 eV with spin–orbit coupling and 4.12 eV without.", "The remaining notes are on the crystal's structure and ground state.", "The crystal's relaxation moved far from the starting structure.", "Another structure of this formula, one built by analogy with a form of ZrMo₂O₈, in space group C2/m, lies 20 meV per atom below the crystal."]}, "run_times": {"this_property": ["r²SCAN+rVV10 single point, 5 runs (11 atoms): from 6 s (80 k-points) to 12 s (16 k-points, cell with vacuum) on 4 vCPUs (AMD EPYC), summing to 47 s.", "r²SCAN+rVV10 relaxation in a fixed cell, 3 runs (11 atoms, 16 k-points, cell with vacuum): from 14 s (5 steps) to 17 s (7 steps) on 4 vCPUs (AMD EPYC), summing to 46 s.", "r²SCAN+rVV10 single point with band energies, 4 runs (11 atoms, 16 k-points, cell with vacuum): from 6 s (bands at 26 k-points) to 10 s (bands at 38 k-points) on 16 vCPUs (AMD EPYC), summing to 32 s.", "HSE06 single point with band energies, 2 runs (11 atoms, bands at 1 k-point): 15 s (48 k-points) and 18 s (16 k-points, cell with vacuum) on 16 vCPUs (AMD EPYC).", "r²SCAN+rVV10+SOC single point with band energies (11 atoms, 16 k-points, bands at 10 k-points, cell with vacuum): 9 s on 16 vCPUs (AMD EPYC).", "Together these used 26 vCPU-minutes."]}}